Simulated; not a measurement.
{"film": "amorphous In–Ga–Zn oxide (In:Ga:Zn = 2:1:2)", "defect": "one added H", "method": "Plane-wave PAW DFT in VASP 6.6.1, with the potentials In_d, Ga_d_GW, Zn, O and H, at 450 eV, in a periodic amorphous cell of about 72 metal atoms, made self-consistent at the one k-point (¼, ¼, ¼). Each run begins with a rough one in PBEsol, which in a charged cell gives a BRMIX warning, as it starts from neutral atoms. Every run is a single point at a structure that r²SCAN relaxed in our DFT code, in a cell that a learned potential had quenched. A defect's structure is a minimum from a search about one site. It needn't be the lowest there, nor its charge the stable one. The cell has one defect for about 100 O, and a uniform background cancels any charge. Its O are matched to the perfect film's by the least movement, which also names any vacant site, and a distance from the defect is from the nearest of that site and its H. r²SCAN and LAK are meta-GGAs, and HSE06 is a screened hybrid. A shift is a core electron's binding energy, as XPS sees it, less its element's mean in the perfect cell. An initial-state shift has no hole, and is that of the depth of r²SCAN's 1s level, for the metals too. A shift with the hole comes from the cost in total energy of taking an electron from one atom's O 1s, In 3d, Ga 2p or Zn 2p shell and out of the cell, while the valence electrons relax, without spin, and the atoms and the other core electrons are held. That cost less the 1s level's depth is set against its mean over eight O, or two atoms of that metal, drawn at random from the perfect cell, and the difference is added to the initial-state shift. A defect's cell is aligned with the perfect one on the levels of the half of the atoms that lie furthest from the defect. The atoms described are any hydroxyl's O, the nearest metal to any H on metal and, where electrons are trapped, the nearby metal or pair of metals whose spheres gain most s electrons in r²SCAN. Beside an H, those must also match the metals that hold the electrons in our DFT code. If that leaves no O or no metal, the most changed one is added, which is that within 4 Å whose 1s level the defect moves most, up or down. In, Ga and Zn count as bonded to O within 2.65, 2.35 and 2.5 Å, and to H within 2.45, 2.2 and 2.25, and H to O within 1.3.", "film's_making": "The film is modelled by 7 cubic, periodic and stoichiometric cells of 161 atoms, with no surface and no hydrogen of their own. A learned potential cooled each from a melt, at 10 K/ps from 1,900 to 700 K, at no pressure. 1 more of this film's cells was dropped for beginning to crystallise. r²SCAN relaxed the cells to zero pressure, though a cube keeps a shear stress of about 1 GPa, and aged them: it put a vacancy (neutral, and +2) or a proton at each O, or a hydride beside each metal atom, relaxed, undid that and relaxed again, and kept any form that was over 0.04 eV lower with no O–O or metal–metal bond. A wider search can still find lower ones. A sputtered or ALD film isn't made so, and its structure may differ.", "known_errors": "An initial-state shift can have the wrong sign beside a defect: in our first 450 or so defects, r²SCAN's hole added 0.4 to 1.0 eV at a hydroxyl, and took 0.3 to 1.0 eV from a metal with trapped electrons, 0.2 ± 0.1 from a hydride's metal and 0.1 ± 0.2 from an O beside a vacancy. Beside a charged defect that was alone, with no free carriers, the shifts would be roughly 0.2 eV higher for each positive charge and lower for each negative one, which can be 100% of them, and that isn't added. The few drawn atoms leave the zero of the shifts with a hole unsure by about 0.04 eV, or 8% of a shift of 0.5 eV. In five defects' cells, a cutoff of 600 eV or four k-points moved r²SCAN's shifts by at most 0.01 eV, or 2% of their mean size. Between gases, such shifts were within about 5% of those of PySCF with all electrons, though each metal had only two or three gases. No larger cell was tried, and no second code has repeated a film.", "lab_check": "Against hydroxyls' measured O 1s shifts in eight crystalline hydroxides and oxyhydroxides, r²SCAN's were 14% (0.16 eV) off on average, mostly too small, which passes our bar of 25%. LAK's and HSE06's were 12% off. In amorphous InGaZnO₄, ZnGa₂O₄ and ZnAl₂O₄, seven separations of O 1s from a metal's line, less the same in that metal's own oxide, were 92% (0.23 eV) off in r²SCAN, which misses that bar, though the sources themselves scatter by 0.1 to 0.3 eV. The shifts of metal–metal bonds in GaSe and InSe had the right sign and were 33% too small, but are too few for a test. No shift at a vacancy or a hydride was checked.", "series": "XPS shifts: added H atoms in amorphous In–Ga–Zn oxide (In:Ga:Zn = 2:1:2)", "cell": {"name": "cell 4, site 93", "atoms_with_no_defect": "In28 Ga14 Zn28 O91", "side_Å": 12.72, "film's_density_g/cm³": 6.03}, "charge": "−1", "hydrogen_is": "H on metal", "atoms_within_4_Å_of_the_defect_or_described_below,_by_their_numbers_in_this_cell,_xyz_in_Å": "H 161: 0.00 0.00 0.00; In 23: 1.05 -0.59 1.34; Zn 43: -0.93 1.31 0.83; O 75: -1.74 -1.28 -1.21; O 77: 0.41 2.48 -0.39; O 115: -0.82 0.01 2.48; O 71: 1.03 -0.39 -2.43; O 78: 2.49 -1.67 0.14; In 13: 1.15 1.69 -2.19; O 93: -2.53 1.72 -0.05; O 122: 2.23 0.96 1.95; Zn 46: -0.66 -1.09 -2.85; Zn 64: 1.81 -2.03 -1.73; In 19: -3.30 -0.10 -0.72; O 100: -0.51 2.61 2.27; O 156: 0.92 -2.26 2.54; In 3: 1.55 2.87 1.42; In 10: -1.28 -3.30 -0.83; In 18: -2.25 -1.48 2.45; O 145: -1.60 -3.06 1.25; O 128: 0.93 -3.60 -0.92; O 159: 3.19 1.17 -1.96; Zn 69: 1.90 -3.36 0.99; O 81: -3.72 -0.45 1.37", "about_this_form": ["This form came from a search for H on metal, which usually isn't the lowest at this charge: in r²SCAN a hydroxyl beside a metal–metal bond is often lower."], "atoms": [{"line": "O 1s of atom 145", "is": "the most changed O within 4 Å", "neighbours_(and_how_many_O_each_metal_has)": "In at 2.08 Å (4 O), In at 2.10 Å (6 O), In at 2.12 Å (6 O)", "from_the_defect_Å": 3.67, "in_the_perfect_film": "In at 2.14 Å (5 O), In at 2.15 Å (6 O), In at 2.18 Å (6 O), Ga at 2.28 Å (5 O)", "moved_from_there_Å": 0.54, "initial-state_shift_in_r²SCAN_eV": -0.55, "of_which_the_change_from_the_perfect_film_eV": -0.62, "shift_with_the_hole_eV": {"r²SCAN": -0.57, "LAK": -0.56, "HSE06": -0.57}}, {"line": "In 3d of atom 23", "is": "the nearest metal to an H on metal", "neighbours": "O at 2.04, 2.06, 2.16 and 2.27 Å; H at 1.80 Å; nearest metal Zn at 2.78 Å", "from_the_defect_Å": 1.8, "in_the_perfect_film": "O at 2.04, 2.08, 2.11, 2.20 and 2.40 Å; nearest metal Zn at 2.96 Å", "moved_from_there_Å": 0.23, "initial-state_shift_in_r²SCAN_eV": -0.3, "of_which_the_change_from_the_perfect_film_eV": -0.12, "shift_with_the_hole_eV": {"r²SCAN": -0.43, "LAK": -0.47, "HSE06": -0.48}}], "other_atoms_within_4_Å": {"columns": "the atom (and its neighbours), its distance from the defect in Å, its initial-state shift in r²SCAN, and the change in that from the perfect film, in eV", "rows": ["Zn 43 (4 O and 1 H, was 4 O) 1.80 -0.07 0.48", "O 75 (In2Zn) 2.48 -0.61 -0.23", "O 77 (In2Zn2, was In3Zn) 2.55 -0.01 0.15", "O 115 (In3Zn, was In2Zn) 2.61 -0.57 -0.03", "O 71 (InZn2) 2.66 -0.43 0.14", "O 78 (InZn3) 3.00 -0.41 -0.21", "In 13 (5 O) 3.00 0.32 0.12", "O 93 (InZn2) 3.06 -0.57 0.19", "O 122 (In3) 3.11 -0.42 0.28", "Zn 46 (4 O) 3.12 -0.33 -0.06", "Zn 64 (4 O) 3.22 0.01 0.04", "In 19 (5 O) 3.38 -0.21 -0.09", "O 100 (In3Zn) 3.50 -0.36 -0.40", "O 156 (In3Zn) 3.52 -0.39 0.02", "In 3 (6 O) 3.56 -0.36 -0.19", "In 10 (6 O) 3.64 -0.31 -0.29", "In 18 (4 O, was 5 O) 3.64 -0.01 -0.28", "O 128 (InZn3) 3.83 -0.36 -0.08", "O 159 (In2Ga) 3.92 0.09 0.15", "Zn 69 (6 O) 3.99 -0.25 0.04", "O 81 (In2GaZn) 3.99 0.39 0.15"]}, "initial-state_shifts_in_r²SCAN_of_the_cell's_91_O": {"mean_change_from_the_perfect_film_of_the_13_within_4_Å_eV": -0.04, "greatest_eV": {"here": 0.91, "at_the_same_sites_in_the_perfect_film": 0.84}, "number_over_+0.8_eV": {"here": 2, "at_the_same_sites_in_the_perfect_film": 3}}, "rough_addition_to_the_shifts_beside_the_defect_if_it_were_alone,_with_no_background_or_free_carriers,_as_a_point_charge_in_the_film's_calculated_static_permittivity_eV": -0.2, "mean_seconds_for_one_hole_on_16_vCPUs,_with_the_last_two_starting_from_r²SCAN's_orbitals": {"the start in PBEsol": 297, "r²SCAN": 452, "LAK": 518, "HSE06": 2652}, "run_times": ["r²SCAN ground state, with core levels and field gradients, in VASP, 2 runs (161 to 162 atoms): 391 to 863 s each on 16 vCPUs (AMD EPYC, Intel Xeon).", "single points with a core hole in r²SCAN, then LAK, then HSE06, in VASP, 2 runs (162 atoms): 3,367 to 4,476 s each on 16 vCPUs (AMD EPYC, Intel Xeon).", "LAK ground state, with core levels and field gradients, in VASP (162 atoms): 761 s on 16 vCPUs (AMD EPYC).", "HSE06 ground state, with core levels and field gradients, in VASP (162 atoms): 2,416 s on 16 vCPUs (AMD EPYC)."]}